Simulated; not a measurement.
{"formula": "SnIrS", "space_group": "P2_1/c", "property": "electric field gradients and quadrupole couplings", "method": {"name": "r²SCAN", "program": "our DFT code", "known_error": "These runs use's own PAW data, which differ from the ground state's."}, "notes": ["The gradients are for atoms at rest. Vzz is the tensor's principal value of largest size. A coupling is the size of eQVzz/h, for the isotope's tabulated quadrupole moment Q (Stone, IAEA, INDC(NDS)-0833, 2021).", "Spin–orbit coupling is left out, which can move the gradients at and beside Sn and Ir. In our tests it moved some heavy elements' by next to nothing, and Bi's in Bi₂Se₃ by over half."], "caution": "The crystal's structure or ground state is in some doubt; see the notes after the results.", "structure": {"cell": {"a": 6.211, "b": 6.248, "c": 6.449, "beta": 114.25}, "sites": [["Sn", "4e", 0.1676, 0.1368, 0.3192], ["Ir", "4e", 0.2527, 0.5135, 0.2148], ["S", "4e", 0.3457, 0.6226, 0.6179]], "relaxed_in": "r²SCAN", "starting_structure": "a guess, made by putting other elements into a known structure and scaling its cell"}, "values": {"sites": {"Sn": {"Vzz_1e21_V_per_m2": -35.0, "asymmetry": 0.19}, "Ir": {"Vzz_1e21_V_per_m2": 17.7, "asymmetry": 0.35, "Vzz_axis": "at 40° to its shortest bond (to S)", "isotope": "191Ir", "quadrupole_coupling_size_MHz": 350, "highest_NQR_line_MHz": 179}, "S": {"Vzz_1e21_V_per_m2": 2.43, "asymmetry": 0.72, "isotope": "33S", "quadrupole_coupling_size_MHz": 4.07, "highest_NQR_line_MHz": 2.2}}}, "ground_state": {"method": "r²SCAN", "program": "our DFT code", "energy_above_hull_meV_per_atom": 110, "magnetic_order": "none"}, "repeats": [{"of": "a calculation of field gradients", "report": ["Electric field gradients at Ir, by VASP in r²SCAN, for the crystal at rest. Vzz is the tensor's principal value of largest size, in 10²¹ V/m², and η its asymmetry. C_Q is the size of eQVzz/h, for ¹⁹¹Ir, which has spin 3/2 and Q = +816 mb. Every atom is held where it was in our DFT code's calculation of the field gradients.", "Ir: Vzz = +15.7 at 41° to its shortest bond (to S) and η = 0.42, so ¹⁹¹Ir has C_Q = 311 MHz and its NQR line at 160 MHz.", "Vzz at other sites: Sn −32.0, S +2.36.", "Spin–orbit coupling is left out, which can move the gradients at and beside Sn and Ir.", "The number of sites follows from the structure, which the repeat holds, so it isn't checked.", "In our repeats of about 150 crystals, VASP's gradients of over 10²¹ V/m² at Os to Hg differed in size from those of our DFT code by a median 19%, and were the larger four times in five."]}], "notes_on_the_results": {"notes": ["By Löwdin's projections in our DFT code, Ir's d orbitals hold 8.09 electrons, and dxy + dx²−y² − (dxz + dyz)/2 − dz² is +0.11, with z along the axis of Vzz. These counts move charge from anions to cations, so they compare only between sites with like neighbours, and to about 0.03 electron. A positive imbalance makes Vzz more positive, but uneven p orbitals, which aren't counted, often outweigh it.", "The gradient at Ir is less sure than the known error says.", "The remaining notes are on the crystal's structure and ground state.", "The crystal lies 110 meV per atom above another structure of this formula, one from our own calculations in space group P2_1/c too but with its atoms arranged differently.", "In r²SCAN, a gap as narrow as this crystal's is often half the real one, or less."]}, "run_times": {"this_property": ["Our DFT code, r²SCAN single point with electric field gradients (12 atoms, 180 k-points): 42 s on 4 vCPUs (Intel Xeon).", "Our DFT code, r²SCAN single point (12 atoms, 180 k-points): 28 s on 4 vCPUs (AMD EPYC).", "Together these used 4.7 vCPU-minutes."]}}